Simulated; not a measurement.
{"title": "Selective deposition: a molecule's loss from a full layer of hexyne [3-hexyne] on bare Ru(0001), by H₂ [hydrogen]", "notation": "A star marks what is bound to the surface. Where an atom or a bond is called the face's, it may be the layer's.", "scope": "Only a few sorts of loss were searched, and “the by-product” is whatever leaves the layer. The co-reactant has to react within the layer. Any that splits elsewhere on the metal and diffuses in is left out. No other isomer of what leaves was searched.", "series": [{"series": "Selective deposition: a molecule's loss from a layer of hexyne [3-hexyne] on each surface, by H₂ [hydrogen]", "what_changes": "the surface"}, {"series": "Selective deposition: a molecule's loss from a layer of each inhibitor on bare Ru(0001), by H₂ [hydrogen]", "what_changes": "the inhibitor"}, {"series": "Selective deposition: a molecule's loss from a layer of hexyne [3-hexyne] on bare Ru(0001), by each co-reactant", "what_changes": "the co-reactant"}], "method": {"slab": "The slab was cut from the bulk crystal, with 4 atomic layers. The lowest 2 are held at the bulk's places. Its pattern was then repeated in a wider cell. It carries a layer of C₆H₉ from hexyne, held by C–Ru bonds (hexyne → C₆H₉* + ½ H₂), with 5 in the cell, or 3.2 per nm². Learned potentials proposed that packing, and it's full by our own criterion. For each sort of loss up to three molecules were tried, from the half that the potential finds better held (or the nearest pairs, for a disulfide), and the easiest is given. A weaker one may go sooner, and the last ones later. For this record DFT relaxed all but the 50 held atoms of the slab's 175 (Ru₁₀₀C₃₀H₄₅), in a periodic cell of 13.49 by 13.49 Å at 120° (1.57 nm²) that is 27.5 Å high.", "dft": "Plane-wave PAW DFT, with a cutoff of 510 eV (around which the plane waves fade out), a 2×2 mesh of k-points shifted from Γ by 0.5 and 0.5 of a step, Gaussian smearing of 0.2 eV and a dipole correction. Each gas is one molecule in a box, at the same cutoff. Structures were converged on r²SCAN+rVV10's own forces, to 0.03 eV/Å unless a doubt says otherwise, by our optimiser, in which a learned potential only chooses the next point. Each energy is then a single point with a search for lower electronic states, magnetic ones included. The values in optB88-vdW, rev-vdW-DF2 and RPBE are such single points on r²SCAN+rVV10's structures, and not those methods' own minima or saddles. RPBE has no dispersion term, so can put a state that dispersion binds, as it does a large adsorbed molecule, far too high.", "search_for_poses": "The bound state is the lowest unreacted one that the searches for reactions met, so only places near the reacting sites were tried.", "search_for_reactions": "The sorts of reaction were chosen by rule, from the molecule's groups and the face's sites. Each was searched with the potential PET-MAD (PET-MAD-S 1.6, learned from r²SCAN without spin), with D3(BJ) added, from many docked starts at a few sites of each kind, by climbing from half-made bonds and by driving them. DFT followed the likeliest paths of the likeliest sorts, going by their tops and by how firmly their products are held. A product is its own path's, and a lower one may lie at another site. A saddle has a negative curvature in DFT, and was followed down on both sides. No barrier was searched for between the gas, the bound state and a path's own start. A lower path, or another reaction altogether, may exist.", "warnings": "The optimiser's points go through the program's interface for dynamics, which can warn of a trajectory's energy whenever the search jumps to an unrelated structure. A real change of electronic state at a given structure shows against its single point, and is then listed as a doubt.", "states": "All of these are r²SCAN+rVV10's, unless a key names another method. An atom's number is its place in the cell, and a bonded neighbour is any atom within about 1.3 times the sum of the covalent radii, which at a saddle can be a mere contact. Energies count from the surface before the step, with any arriving gas far away. An imaginary wavenumber is from DFT's curvature along a direction that the optimiser's model gave, so its size is a lower limit. Where a molecule has no bound empty level, its LUMO is a state of its box. The dipole is the whole cell's, and is positive where its positive end is on top. Lists of vibrations hold the other atoms still, and so can give a smaller imaginary one. Positions are those of the molecule and the atoms that hold it, with the vacuum along +z."}, "known_errors": ["This method's transition states missed our check against measurements: r²SCAN+rVV10 put 18 of 19, mostly of small molecules on silicon and metals, lower against the gas than experiments do, and was off by 0.38 eV on average (76% of their mean size, or 3.7 decades in a rate at 250 °C), and rev-vdW-DF2 by 0.30 eV (59%). A second check judged r²SCAN+rVV10's mean errors by pass marks that we fixed beforehand. Its measurements are mostly of small molecules, and its desorptions mostly of weakly bound ones, near 200 K. The 55 free-energy barriers to desorption from metals were 22% off, mostly too high, which passes, but is no better than guessing one value for all (rev-vdW-DF2 was 30% off, mostly too low, and misses). Without Au and Ag r²SCAN+rVV10's error is 32%, which would miss. The 31 on bare oxides and graphite were 18% off, which passes (rev-vdW-DF2 was 29% off, and misses). The 20 prefactors of desorption were 1.5 decades off, mostly too high, which only just passes, but is no better than guessing one value for all. The 16 free-energy barriers to a first reaction on metals were 26% off, mostly too low, which misses (rev-vdW-DF2 was 26% off, mostly too low, and misses). The 14 free-energy barriers to a layer's decomposition on metals were 51% off, mostly too high, which misses, and is no better than guessing one value for all (rev-vdW-DF2 was 50% off, and misses). The worst was four times too high, in a perfect layer that left its fragments no free site, and 3 more layers gave no value. The 10 chances that a precursor reacts at a collision were 4.2 decades off, too high in 8, which misses, and is no better than guessing one value for all (rev-vdW-DF2 was 4.0 decades off, too high in 8, and misses). About half of those references are our estimates from the dose that saturates a face, whereas the calculation is for its best site. The 12 chances that H₂ or CH₄ reacts at a collision with a metal were 1.6 decades off, too high in 12, which passes (rev-vdW-DF2 was 1.0 decades off, too high in 10, and passes). The 43 full layers' densities were 27% off, which misses. On metals the outcome was right for 42 of 43 molecules that react on heating, and 18 of 27 that leave whole, which misses. Another 5 of its slowest cases hadn't ended. No rate was checked for a precursor of Mo, Ru or Hf, on a native oxide, or for any precursor on a layer.", "Outside the rates, energies are electronic ones, extrapolated to no smearing, with no zero-point, thermal or entropy terms and no spin–orbit coupling. They hold for this slab and coverage, and the slab's size wasn't varied for this case.", "The layer is one small, perfect patch, and its neighbours' rearranging adds noise to every energy. A molecule beside a gap, a step or an earlier loss may go much sooner. One that has made further bonds to the face or to its neighbours, which this layer leaves out, may go much later.", "These are calculated steps on ideal slabs, and no forecast of whether or where a film grows, even where the methods agree. A rule that we built on such steps called 22 of 50 published cases of selective deposition rightly (44%), where always saying “no selectivity” gets 25."], "doubts": ["Some of these results are doubtful; see the notes after them."], "binding": {"value": {"quantity": "adsorption energy, which is negative where it binds. With its sign turned it's the barrier to desorption, if none lies in the way of adsorption"}, "held_by": "no bond or hydrogen bond, going by distances", "shortest_distances_Å": {"its H to the face's H": 2.63}, "states": {"the surface alone": {"bonded_neighbours_Å": {"H109": "C101 1.09", "H130": "C121 1.09"}, "bader_charges_e": {"H109": 0.0, "H130": -0.01}, "work_function_eV": 3.37, "dipole_e_Å": 1.55}, "the free molecule": {"bonded_neighbours_Å": {"H176": "H177 0.74"}, "bader_charges_e": {"H176": 0.0}, "homo_lumo_gap_eV": {"r²SCAN+rVV10": 10.91}}, "the bound molecule": {"bonded_neighbours_Å": {"H109": "C101 1.10", "H130": "C121 1.09", "H176": "H177 0.74"}, "bader_charges_e": {"H109": -0.02, "H130": -0.01, "H176": 0.0, "sum over the atoms from the gas": 0.0}, "work_function_eV": 3.37, "dipole_e_Å": 1.55}}, "vibrations": {"method": "r²SCAN+rVV10, harmonic, with imaginary wavenumbers written as negative", "moving_atoms": "H2", "zero_point_energy_less_the_reactants_eV": 0.02, "wavenumbers_per_cm": [4399, 147, 141, 88, -71, -85]}, "positions_Å": "C101 4.70 8.84 15.31; H109 4.23 8.44 16.22; C121 8.91 7.10 16.40; H130 7.86 7.18 16.11; H176 5.70 6.50 17.46; H177 5.32 5.95 17.78"}, "reactions": [{"sort": "the group's replacement by the co-reactant", "equation": "C₆H₉* + H₂ → hexyne + H*", "reacting_bonds": {"where_the_path's_search_began": "at a Ru atom bonded to nine Ru, for the first molecule that was tried", "bonds_to_form": ["H177–C102"], "bonds_to_break": ["H176–H177"], "pairs_that_the_search_drew_together": ["H176–Ru92"], "bonds_free_to_break_or_stay": ["C102–Ru97", "C103–Ru93", "C103–Ru97", "C103–Ru98", "C104–Ru93", "C104–Ru94", "C104–Ru98"]}, "outcome": "One saddle was found on the path.", "doubts": ["Some of these results are doubtful; see the notes after them."], "values": [{"quantity": "energy of the highest saddle, from the reactants apart", "eV": {"optB88-vdW": -0.2, "rev-vdW-DF2": -0.33, "RPBE": 0.0}}, {"quantity": "largest rise to a saddle on the path itself", "definition": "The energy of the saddle less that of the path's start.", "eV": {"optB88-vdW": 0.44, "rev-vdW-DF2": 0.44, "RPBE": 0.43}}, {"quantity": "reaction energy with all the products on the surface, from the reactants apart", "eV": {"r²SCAN+rVV10": -1.02, "optB88-vdW": -0.83, "rev-vdW-DF2": -0.87, "RPBE": -0.63}, "agreement": "The slab's 3 methods with dispersion agree on the sign, and span 0.19 eV, or 19% of r²SCAN+rVV10's value. RPBE, without dispersion, has the same sign as r²SCAN+rVV10."}, {"quantity": "reaction energy with the by-product in the gas, from the reactants apart", "eV": {"r²SCAN+rVV10": 1.73, "optB88-vdW": 1.47, "rev-vdW-DF2": 1.53, "RPBE": -0.8}, "agreement": "The slab's 3 methods with dispersion agree on the sign, and span 0.26 eV, or 15% of r²SCAN+rVV10's value. RPBE, without dispersion, has the opposite sign to r²SCAN+rVV10."}, {"quantity": "desorption energy of the by-product, which includes the surface's relaxation afterwards, with no barrier searched for"}], "states": [{"state": "the path's start", "is": "a minimum", "energy_eV": -0.96, "lengths_Å": {"H177–C102": 2.47, "H176–H177": 4.1, "H176–Ru92": 1.88, "C102–Ru97": 2.21, "C103–Ru93": 2.06, "C103–Ru97": 2.19, "C103–Ru98": 2.22, "C104–Ru93": 2.27, "C104–Ru94": 2.19, "C104–Ru98": 2.17}, "bonded_neighbours_Å": {"Ru92": "H176 1.88, 9 Ru at 2.56 to 2.75", "Ru93": "C103 2.06, C104 2.27, 9 Ru at 2.59 to 2.78", "Ru94": "C104 2.19, 9 Ru at 2.60 to 2.71", "Ru97": "H177 1.83, C103 2.19, C102 2.21, 9 Ru at 2.69 to 2.75", "Ru98": "C104 2.17, C103 2.22, 9 Ru at 2.59 to 2.78", "C102": "H110 1.08, C103 1.42, C101 1.50, Ru97 2.21", "C103": "C102 1.42, C104 1.42, Ru93 2.06, Ru97 2.19, Ru98 2.22", "C104": "C103 1.42, C105 1.53, Ru98 2.17, Ru94 2.19, Ru93 2.27", "H176": "Ru91 1.82, Ru92 1.88, Ru87 1.92", "H177": "Ru76 1.81, Ru97 1.83, Ru96 1.89"}, "bader_charges_e": {"Ru92": 0.08, "Ru93": 0.16, "Ru94": 0.11, "Ru97": 0.22, "Ru98": 0.14, "C102": -0.06, "C103": -0.44, "C104": -0.35, "H176": -0.27, "H177": -0.22, "sum over the atoms from the gas": -0.49}, "work_function_eV": 3.34, "dipole_e_Å": 1.57, "other_bonds_since_the_reactants": "Ru76–H177, Ru87–H176, Ru91–H176, Ru96–H177 and Ru97–H177 formed"}, {"state": "the saddle", "is": "a saddle", "lengths_Å": {"H177–C102": 1.6, "H176–H177": 4.04, "H176–Ru92": 1.87, "C102–Ru97": 2.26, "C103–Ru93": 2.05, "C103–Ru97": 2.17, "C103–Ru98": 2.23, "C104–Ru93": 2.25, "C104–Ru94": 2.23, "C104–Ru98": 2.15}, "angles_deg": {"H176–H177–C102": 86, "Ru97–C102–H177": 47}, "imaginary_wavenumber_per_cm": 931, "bonded_neighbours_Å": {"Ru92": "H176 1.87, 9 Ru at 2.56 to 2.75", "Ru93": "C103 2.05, C104 2.25, 9 Ru at 2.60 to 2.79", "Ru94": "C104 2.23, 9 Ru at 2.60 to 2.71", "Ru97": "H177 1.67, C103 2.17, C102 2.26, 9 Ru at 2.68 to 2.76", "Ru98": "C104 2.15, C103 2.23, 9 Ru at 2.59 to 2.79", "C102": "H110 1.09, C103 1.44, C101 1.51, Ru97 2.26", "C103": "C104 1.42, C102 1.44, Ru93 2.05, Ru97 2.17, Ru98 2.23", "C104": "C103 1.42, C105 1.53, Ru98 2.15, Ru94 2.23, Ru93 2.25", "H176": "Ru91 1.82, Ru92 1.87, Ru87 1.93", "H177": "Ru97 1.67"}, "bader_charges_e": {"Ru92": 0.07, "Ru93": 0.16, "Ru94": 0.1, "Ru97": 0.15, "Ru98": 0.15, "C102": -0.04, "C103": -0.42, "C104": -0.36, "H176": -0.27, "H177": -0.05}, "work_function_eV": 3.28, "dipole_e_Å": 1.63, "other_bonds_since_the_reactants": "Ru87–H176 and Ru91–H176 formed"}, {"state": "the path's end", "is": "a minimum", "energy_eV": -1.02, "lengths_Å": {"H177–C102": 1.1, "H176–H177": 4.43, "H176–Ru92": 1.87, "C102–Ru97": 2.88, "C103–Ru93": 2.08, "C103–Ru97": 2.39, "C103–Ru98": 2.18, "C104–Ru93": 2.31, "C104–Ru94": 2.2, "C104–Ru98": 2.18}, "bonded_neighbours_Å": {"Ru92": "H176 1.87, 9 Ru at 2.57 to 2.70", "Ru93": "C103 2.08, C104 2.31, 9 Ru at 2.63 to 2.71", "Ru94": "C104 2.20, 9 Ru at 2.60 to 2.71", "Ru97": "C103 2.39, 9 Ru at 2.58 to 2.73", "Ru98": "C103 2.18, C104 2.18, 9 Ru at 2.62 to 2.73", "C102": "H110 1.10, H177 1.10, C103 1.51, C101 1.52", "C103": "C104 1.41, C102 1.51, Ru93 2.08, Ru98 2.18, Ru97 2.39", "C104": "C103 1.41, C105 1.53, Ru98 2.18, Ru94 2.20, Ru93 2.31", "H176": "Ru91 1.83, Ru92 1.87, Ru87 1.93", "H177": "C102 1.10"}, "bader_charges_e": {"Ru92": 0.05, "Ru93": 0.16, "Ru94": 0.1, "Ru97": 0.09, "Ru98": 0.14, "C102": 0.06, "C103": -0.4, "C104": -0.38, "H176": -0.27, "H177": 0.0}, "work_function_eV": 3.33, "dipole_e_Å": 1.58, "other_bonds_since_the_reactants": "Ru87–H176 and Ru91–H176 formed"}, {"state": "the surface after the step", "is": "a minimum", "lengths_Å": {"H176–Ru92": 1.89}, "bonded_neighbours_Å": {"Ru92": "H176 1.89, 9 Ru at 2.57 to 2.72", "Ru93": "9 Ru at 2.55 to 2.71", "Ru94": "9 Ru at 2.56 to 2.71", "Ru97": "9 Ru at 2.57 to 2.70", "Ru98": "9 Ru at 2.56 to 2.71", "H176": "Ru91 1.80, Ru92 1.89, Ru87 1.95"}, "bader_charges_e": {"Ru92": 0.04, "Ru93": -0.05, "Ru94": -0.08, "Ru97": -0.04, "Ru98": -0.06, "H176": -0.27}, "work_function_eV": 3.58, "dipole_e_Å": 1.38, "other_bonds_since_the_reactants": "Ru87–H176 and Ru91–H176 formed"}, {"state": "the leaving gas", "is": "a molecule of C₆H₁₀", "lengths_Å": {"H177–C102": 1.09}, "bonded_neighbours_Å": {"C102": "H177 1.09, H110 1.09, C103 1.45, C101 1.53", "C103": "C104 1.21, C102 1.45", "C104": "C103 1.21, C105 1.45", "H177": "C102 1.09"}, "bader_charges_e": {"C102": 0.15, "C103": -0.21, "C104": -0.21, "H177": 0.01}, "homo_lumo_gap_eV": {"r²SCAN+rVV10": 5.88}}], "vibrations_at_its_top": {"method": "r²SCAN+rVV10, harmonic, with imaginary wavenumbers written as negative", "moving_atoms": "C6H11Ru", "zero_point_energy_less_the_reactants_eV": 0.07, "wavenumbers_per_cm": [3126, 3093, 3082, 3076, 3057, 3053, 2995, 2987, 2966, 1854, 1476, 1470, 1460, 1455, 1451, 1386, 1378, 1370, 1314, 1293, 1276, 1235, 1110, 1093, 1078, 1066, 1055, 1016, 971, 915, 911, 796, 752, 714, 653, 520, 484, 430, 417, 329, 318, 275, 253, 237, 213, 186, 178, 170, 162, 155, 136, 122, 119, -934]}, "notes_on_the_results": {"doubts": ["At the path's start H176–H177 parted already. No saddle was located for that, and one may lie higher.", "One of the potential's lowest adsorbed complexes reacted as DFT relaxed it, by this step or another, so there may be a way with no barrier."]}}], "rates": {"about": "Rates are by transition-state theory, from each named method's energies on r²SCAN+rVV10's structures, with a value for each temperature. The spread is the range of the methods' logarithms. rev-vdW-DF2 and optB88-vdW are close kin, so their agreement shows little. Gases are ideal, with their translation, rigid rotation, symmetry number and spin. Calculated vibrations are r²SCAN+rVV10's harmonic ones, of the whole molecule and of the surface's light atoms that it engages. A small imaginary one counts as real, and any under 50 cm⁻¹ is raised to that. Every site is taken to cover 0.2 nm², to match the calculated one, to ignore its neighbours and to trap each molecule that strikes it while it's empty. Desorption follows from that by detailed balance. “At once” marks a constant over kT/h, about 10¹³ s⁻¹, where this theory fails and no spread is given. A reaction's rate is how fast an unreacted site is converted for good, if that were its only reaction. A layer's group that leaves as a molecule counts as lost only once it's in the gas. The rate includes the wait for a molecule, so it can't exceed the collisions, and methods that all reach that limit may still differ on the barrier. Tunnelling, other conformers and a weakly bound molecule's free gliding are left out, so the spread isn't the whole error. These are single steps on an ideal face, and not rates of growth.", "celsius": [150, 250, 350, 450], "gas_pressure_Pa": 10, "log10_collisions_with_a_site_per_second": [5.3, 5.2, 5.2, 5.1], "the_whole_molecule": {"vibrations": "calculated", "entropy_of_adsorption_J_per_mol_K_at_250_C_and_1_bar": -52, "desorption": {"log10_prefactor_per_second_at_250_C": 11.7, "log10_rate_constant_per_second": {"r²SCAN+rVV10": [12.1, 12.0, 11.9, 11.9], "rev-vdW-DF2": [12.0, 12.0, 11.9, 11.9], "optB88-vdW": [11.7, 11.7, 11.7, 11.7], "spread": [0.4, 0.3, 0.2, 0.2]}}, "log10_share_of_sites_taken_if_it_did_not_react": {"r²SCAN+rVV10": [-6.8, -6.8, -6.8, -6.7], "rev-vdW-DF2": [-6.7, -6.8, -6.7, -6.7], "optB88-vdW": [-6.5, -6.5, -6.6, -6.6], "spread": [0.3, 0.3, 0.2, 0.1]}}, "reactions": [{"equation": "C₆H₉* + H₂ → hexyne + H*", "note": "Its path passes through a minimum at -0.95 eV in r²SCAN+rVV10, and its rate includes the wait there, with another state's vibrations standing in for that minimum's.", "vibrations": "calculated", "over_its_transition_state_from_the_bound_molecule": {"log10_rate_constant_per_second": {"r²SCAN+rVV10": ["at once", "at once"], "rev-vdW-DF2": ["at once", 12.3, 11.8, 11.4], "optB88-vdW": [11.2, 10.8, 10.6, 10.4]}}, "desorption_of_its_by_product": {"log10_prefactor_per_second_at_250_C": 19.7, "arrhenius_activation_energy_eV_at_250_C": {"r²SCAN+rVV10": 2.72, "rev-vdW-DF2": 2.37, "optB88-vdW": 2.26}, "log10_rate_constant_per_second": {"r²SCAN+rVV10": [-12.7, -6.5, -2.3, 0.7], "rev-vdW-DF2": [-8.5, -3.1, 0.5, 3.1], "optB88-vdW": [-7.3, -2.1, 1.4, 3.9], "spread": [5.4, 4.4, 3.7, 3.2]}}, "log10_chance_that_a_colliding_molecule_reacts_before_it_leaves": {"r²SCAN+rVV10": [-17.9, -13.6, -10.8, -8.8], "rev-vdW-DF2": [-15.5, -11.7, -9.2, -7.4], "optB88-vdW": [-14.8, -11.1, -8.7, -6.9], "spread": [3.1, 2.5, 2.1, 1.9]}, "log10_rate_per_site_per_second": {"r²SCAN+rVV10": [-13.5, -8.4, -5.6, -3.6], "rev-vdW-DF2": [-10.3, -6.5, -4.0, -2.3], "optB88-vdW": [-9.5, -5.9, -3.5, -1.8], "spread": [4.0, 2.5, 2.1, 1.8]}}]}, "notes_on_the_results": {"doubts": ["The layer is crowded, in that its weakest molecule gains 1.7 eV less than a lone one in r²SCAN+rVV10. Any one molecule's loss can relieve that, so a fast loss may only thin the layer."]}, "run_times": ["r²SCAN+rVV10 relaxation, with the learned potential PET-MAD choosing the steps, 7 runs (161 to 177 atoms): 242 to 1,025 s each on 16 vCPUs (AMD EPYC, Intel Xeon).", "r²SCAN+rVV10 single point, with a search for lower electronic states, 13 runs (161 to 177 atoms): 1,546 to 4,669 s each on 16 vCPUs (AMD EPYC, Intel Xeon).", "r²SCAN+rVV10 relaxation of a molecule in the DFT code, with the learned potential PET-MAD choosing the steps, 3 runs (2 to 16 atoms): 15 to 68 s each on 8 vCPUs (AMD EPYC, Intel Xeon).", "r²SCAN+rVV10 single point of a molecule in the DFT code, with a search for lower electronic states, 3 runs (2 to 16 atoms): 15 to 51 s each on 8 vCPUs (AMD EPYC).", "search for the step's paths with the learned potential PET-MAD and D3(BJ) (177 atoms): 8,766 s on 32 vCPUs (AMD EPYC).", "r²SCAN+rVV10 search for saddles and their ends in the DFT code, with the learned potential PET-MAD choosing the steps (177 atoms): 6,103 s on 16 vCPUs (AMD EPYC).", "r²SCAN+rVV10 search for saddles and their ends in the DFT code, with the learned potential PET-MAD choosing the steps, 5 runs (177 atoms): 261 to 1,713 s each on one H200.", "anneals by molecular dynamics, and relaxations with a learned potential, and not DFT, 2 runs (161 atoms): 65 to 69 s each on one shared H100.", "rev-vdW-DF2 single point of a molecule in the DFT code, with a search for lower electronic states, 3 runs (2 to 16 atoms): 9 to 39 s each on 8 vCPUs (AMD EPYC, Intel Xeon).", "optB88-vdW single point of a molecule in the DFT code, with a search for lower electronic states, 3 runs (2 to 16 atoms): 10 to 42 s each on 8 vCPUs (AMD EPYC, Intel Xeon).", "RPBE single point of a molecule in the DFT code, with a search for lower electronic states, 3 runs (2 to 16 atoms): 5 to 23 s each on 8 vCPUs (AMD EPYC, Intel Xeon).", "rev-vdW-DF2 single point, with a search for lower electronic states, 2 runs (175 to 177 atoms): 579 to 1,140 s each on 16 vCPUs (AMD EPYC, Intel Xeon).", "optB88-vdW single point, with a search for lower electronic states, 2 runs (175 to 177 atoms): 990 to 1,135 s each on 16 vCPUs (AMD EPYC, Intel Xeon).", "RPBE single point, with a search for lower electronic states, 2 runs (175 to 177 atoms): 682 to 943 s each on 16 vCPUs (AMD EPYC).", "rev-vdW-DF2 single points on 4 structures in the DFT code, with a search for lower electronic states, 2 runs (177 atoms): 2,835 to 3,586 s each on 16 vCPUs (AMD EPYC).", "optB88-vdW single points on 4 structures in the DFT code, with a search for lower electronic states, 2 runs (177 atoms): 3,352 to 3,513 s each on 16 vCPUs (AMD EPYC).", "RPBE single points on 4 structures in the DFT code, with a search for lower electronic states, 2 runs (177 atoms): 2,540 to 3,121 s each on 16 vCPUs (AMD EPYC).", "r²SCAN+rVV10 force constants by finite differences in the DFT code, 10 runs (161 to 177 atoms): 342 to 9,120 s each on 16 vCPUs (AMD EPYC, Intel Xeon).", "r²SCAN+rVV10 force constants by finite differences in the DFT code, 2 runs (2 to 16 atoms): 29 to 524 s each on 8 vCPUs (AMD EPYC)."]}